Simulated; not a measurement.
{"formula": "Ta6VPt", "space_group": "Pm-3", "property": "surface energy and work function", "of": {"face": "(1 1 1)", "termination": "half a plane of V, with 3 Ta at 0.75 Å beneath it as cut"}, "method": {"name": "r²SCAN on a slab", "program": "dft"}, "notes": ["The cut leaves half of one plane on each side, and a face that ends in a whole plane can have very different values.", "The cut breaks 32.5 Ta–Ta (2.60 to 3.16 Å), 13.0 Ta–Pt (2.89 Å) and 13.0 Ta–V (2.88 Å) bonds per nm², for the two new faces together.", "The slab is bare and stoichiometric. A learned potential (PET-OMat) chose its cut and starting positions, from which r²SCAN relaxed it.", "The values leave out spin–orbit coupling.", "The remaining notes are on the crystal's structure and ground state.", "r²SCAN can give a metal moments that are too large, or that the real one lacks, and can choose the wrong order."], "caution": "Some of these results are doubtful; see the notes after them.", "values": {"surface_energy_J_per_m2": null, "work_function_eV": null}, "structure": {"cell": {"a": 5.163}, "sites": [["Ta", "6f", 0.2486, 0, 0.5], ["V", "1a", 0, 0, 0], ["Pt", "1b", 0.5, 0.5, 0.5]], "relaxed_in": "r²SCAN", "starting_structure": "a calculated one from the Alexandria database", "slab": {"atoms": 64, "thickness_A": 11.9, "surface_cell": {"a": 7.3, "b": 12.65, "gamma": 90.0}}}, "ground_state": {"method": "r²SCAN", "program": "dft", "energy_above_hull_meV_per_atom": 16, "magnetic_order": "antiferromagnetic", "kind_of_order_is_decided_in_this_method": false}, "notes_on_the_results": {"notes": ["Those differ slightly, which adds to the error of any difference between the runs, and can by itself fail a check.", "The slab, or the cell that it's set against, may not have kept the crystal's state of spins and orbitals. So its figures are unreliable, and none is given as a value.", "The remaining notes are on the crystal's structure and ground state.", "The magnetic order is undecided, since the lowest states are too close to rank with confidence."], "on_the_method": {"known_error": "None applies, since it gives no value."}}, "run_times": {"this_property": ["The learned potential PET-OMat, first guess at the structure, which DFT may not use (16 atoms): 12 s on 4 vCPUs (Intel Xeon).", "The learned potential PET-OMat, screening and relaxations of candidate slabs, 3 runs (at most 96 atoms): from 43 s (1 face) to 2.1 min (7 faces) on 16 vCPUs, summing to 3.7 min.", "r²SCAN relaxation in a fixed cell, 6 runs (spin-polarised, cell with vacuum): from 96 s (16 atoms, 49 k-points, 6 steps) to 17 min (48 atoms, 20 k-points, 7 steps) on 16 vCPUs (Intel Xeon), summing to 60 min.", "r²SCAN single point, 10 runs (spin-polarised): from 1.7 min (16 atoms, 847 k-points) to 23 min (64 atoms, 40 k-points, cell with vacuum) on 16 vCPUs (Intel Xeon), summing to 82 min.", "r²SCAN relaxation in a fixed cell, 2 runs (48 atoms, 20 k-points, spin-polarised, cell with vacuum, 5 steps): 2.6 to 3.1 h each on 16 vCPUs (Intel Xeon).", "r²SCAN single point (48 atoms, 48 k-points, spin-polarised, cell with vacuum): 92 min on 16 vCPUs (Intel Xeon).", "Together these used 154 vCPU-hours.", "These runs were for 7 cuts of its faces together."]}}